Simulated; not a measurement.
{"formula": "Ce6PuMg2", "space_group": "C2/m", "property": "Bader charges", "method": {"name": "r²SCAN, with Bader's analysis of the density", "program": "our DFT code", "known_error": "In our tests on over 100 crystals, our DFT code's and VASP's mean charges of an element differed by 0.01 e in the median, and by about 0.3 e at most, in perchlorates, where our DFT code's match a calculation with all the electrons."}, "notes": ["Sites are numbered by element in the order of the structure's list, and are given only where an element's atoms differ by 0.05 e or more.", "A Bader charge is not an oxidation state: in a salt it's usually smaller, and in an alloy it also counts how the atoms share the space.", "Our own script averages the atoms' charges, and gives any maximum of the density on a bond between two like atoms of a non-metal or metalloid to those atoms.", "Electrons between the atoms, as in an electride, count as an atom's unless the density has a maximum there.", "The values leave out spin–orbit coupling.", "The remaining notes are on the crystal's structure and ground state.", "r²SCAN leaves the 4f electron of trivalent Ce at the Fermi level, which can make an insulator a metal. A partly filled 4f shell has several states in r²SCAN, and a calculation can end in one that is up to 0.1 eV per atom above the lowest.", "DFT can miss strong correlation in the 5f bands of plutonium, so the real states at the Fermi level may be quite different."], "caution": "The crystal's structure or ground state is in some doubt; see the notes after the results.", "values": {"mean_charges_e": {"Ce": 0.27, "Pu": -1.08, "Mg": -0.26}, "charges_of_unlike_sites_e": {"Ce1": 0.23, "Ce2": 0.28}, "mean_basin_volumes_Å3": {"Ce": 29.5, "Pu": 21.4, "Mg": 26.5}}, "structure": {"cell": {"a": 12.385, "b": 7.093, "c": 6.159, "beta": 111.75}, "sites": [["Ce", "4i", 0.1224, 0, 0.7649], ["Ce", "8j", 0.1261, 0.2462, 0.245], ["Pu", "2a", 0, 0, 0], ["Mg", "4i", 0.382, 0, 0.2701]], "relaxed_in": "r²SCAN", "starting_structure": "a calculated one from the Alexandria database"}, "ground_state": {"method": "r²SCAN", "program": "our DFT code", "energy_above_hull_meV_per_atom": 0, "magnetic_order": "ferromagnetic", "kind_of_order_is_decided_in_this_method": false}, "notes_on_the_results": {"notes": ["The remaining notes are on the crystal's structure and ground state.", "The magnetic order is undecided, since the lowest states are too close to rank with confidence. DFT often gives a metal weak moments that the real one lacks, so this one's may not be real."]}, "run_times": {"this_property": ["Our DFT code, r²SCAN single point with Bader charges (9 atoms, 384 k-points, spin-polarised): 2.6 min on 16 vCPUs (Intel Xeon)."]}}